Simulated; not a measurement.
{"formula": "Ca2Zn3Ga4Sn", "space_group": "P-4m2", "property": "electric field gradients and quadrupole couplings", "method": {"name": "r²SCAN", "program": "dft", "known_error": "In our tests on 74 crystals, 83 quadrupole couplings of various elements lay typically 10% from the measured ones, and within 25% four times in five, though small ones can be far off."}, "notes": ["The gradients are for atoms at rest. Vzz is the tensor's principal value of largest size. A coupling is the size of eQVzz/h, for the isotope's tabulated quadrupole moment Q (Stone, IAEA, INDC(NDS)-0833, 2021). A site's number counts its element's sites in the structure's order.", "Spin–orbit coupling is left out, which can move the gradients at and beside Sn. In our tests it moved some heavy elements' by next to nothing, and Bi's in Bi₂Se₃ by over half.", "The remaining notes are on the crystal's structure and ground state.", "r²SCAN puts grey tin, the reference for Sn, about 0.1 eV per atom too far below white tin, the metal (against the real difference in Mehl et al., arXiv:2010.07168). So a metal's formation energy can be about 0.1 eV too high for each Sn atom, as our fit to measured intermetallics also finds, with a wide scatter. That changes its energy above the hull only where elemental Sn is a competing phase."], "caution": "Some of these results are doubtful; see the notes after them.", "values": {"sites": {"Ca": {"Vzz_1e21_V_per_m2": 1.14, "asymmetry": 0.46, "isotope": "43Ca", "quadrupole_coupling_size_MHz": 1.13, "highest_NQR_line_MHz": 0.236}, "Zn1": {"Vzz_1e21_V_per_m2": -3.78, "asymmetry": 0.0, "isotope": "67Zn", "quadrupole_coupling_size_MHz": 11.2, "highest_NQR_line_MHz": 3.35}, "Zn2": {"Vzz_1e21_V_per_m2": -1.7, "asymmetry": 0.41, "isotope": "67Zn", "quadrupole_coupling_size_MHz": 5.0, "highest_NQR_line_MHz": 1.46}, "Ga1": {"Vzz_1e21_V_per_m2": -6.51, "asymmetry": 0.0, "Vzz_axis": "along c", "isotope": "69Ga", "quadrupole_coupling_size_MHz": 26.9, "highest_NQR_line_MHz": 13.5}, "Ga2": {"Vzz_1e21_V_per_m2": -7.21, "asymmetry": 0.0, "Vzz_axis": "along c", "isotope": "69Ga", "quadrupole_coupling_size_MHz": 29.8, "highest_NQR_line_MHz": 14.9}, "Ga3": {"Vzz_1e21_V_per_m2": -4.97, "asymmetry": 0.63, "Vzz_axis": "along c (towards a neighbouring Zn)", "isotope": "69Ga", "quadrupole_coupling_size_MHz": 20.5, "highest_NQR_line_MHz": 10.9}, "Sn": {"Vzz_1e21_V_per_m2": -7.35, "asymmetry": 0.0}}}, "structure": {"cell": {"a": 4.222, "c": 11.211}, "sites": [["Ca", "2g", 0, 0.5, 0.2657], ["Zn", "1a", 0, 0, 0], ["Zn", "2g", 0, 0.5, 0.631], ["Ga", "1c", 0.5, 0.5, 0.5], ["Ga", "1d", 0, 0, 0.5], ["Ga", "2g", 0, 0.5, 0.8483], ["Sn", "1b", 0.5, 0.5, 0]], "relaxed_in": "r²SCAN", "starting_structure": "a calculated one from the Alexandria database"}, "ground_state": {"method": "r²SCAN", "program": "dft", "energy_above_hull_meV_per_atom": 51, "magnetic_order": "none"}, "notes_on_the_results": {"notes": ["By Löwdin's projections, Ga1's p orbital along the axis of Vzz holds 1.11 electrons, and the two across it 0.79 each on average; Ga2's p orbital along the axis of Vzz holds 1.12 electrons, and the two across it 0.79 each on average; Ga3's p orbital along the axis of Vzz holds 1.01 electrons, and the two across it 0.90 each on average. These counts move charge from anions to cations, so they compare only between sites with like neighbours, and to about 0.03 electron. In our tests such counts followed large changes of a gradient, but not always those of about 10%.", "At Ca, Zn1, Zn2 and Sn, a coarser mesh of k-points may change the gradient by up to a quarter, or by 0.04 × 10²¹ V/m² where it is small."]}, "run_times": {"this_property": ["r²SCAN single point with electric field gradients, 2 runs (10 atoms): 16 s (968 k-points) and 23 s (1,960 k-points) on 16 vCPUs (AMD EPYC).", "r²SCAN single point (10 atoms, 432 k-points): 34 s on 4 vCPUs (AMD EPYC).", "Together these used 13 vCPU-minutes."]}}